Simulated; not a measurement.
{"formula": "Pm2(CN2)S2", "space_group": "C2/m", "property": "refractive index and optical absorption", "method": {"name": "r²SCAN by independent particles, moved to HSE06's gap, without excitons, local fields, phonons or spin–orbit coupling", "program": "our DFT code", "known_error": "We have no test with 4f electrons held in the core, and in our tests on 54 other crystals with direct gaps over 1.2 eV, it missed the refractive index measured below the gap by 3% on average."}, "notes": ["Local fields, which are strong in a molecule or a molecular ion, would lower the index most along its bonds, and can halve the birefringence. The 4f electrons of Pm are held in the core, so every transition from or to them is missing, and the real crystal can absorb light below these onsets.", "The onsets share the error of HSE06's gap. In our tests on six semiconductors with 4f electrons in the core, HSE06's gap was narrower than the measured one, mostly an edge of absorption, by 0.35 eV on average and by up to 0.6.", "Coordinates of k are in the reciprocal axes of the conventional cell.", "The remaining notes are on the crystal's structure and ground state.", "Pm is calculated as trivalent, with its 4f electrons held in the core, so their moment and levels are left out. Its PAW file is pslibrary's, regenerated with an added f projector that was set by agreement with VASP.", "The gap in r²SCAN is usually too narrow, but the 4f levels that are left out, above all Pr's and Tb's, can really lie inside a wide gap, and make the real one narrower still."], "structure": {"cell": {"a": 9.243, "b": 4.136, "c": 6.955, "beta": 98.53}, "sites": [["Pm", "4i", 0.3184, 0, 0.2531], ["C", "2a", 0, 0, 0], ["N", "4i", 0.1202, 0, 0.9451], ["S", "4i", 0.3724, 0, 0.661]], "relaxed_in": "r²SCAN", "starting_structure": "a calculated one from the Alexandria database"}, "values": {"refractive_index_at_long_wavelengths": 2.29, "electronic_permittivity": 5.25, "refractive_index_at_589_nm": 2.39, "refractive_index_at_589_nm_by_polarisation": {"along b": 2.23, "at 21° from c": 2.29, "at 13° from a": 2.63}, "birefringence_at_long_wavelengths": 0.354, "birefringence_at_589_nm": 0.398, "abbe_number": 19, "onset_of_direct_absorption_at_1_per_μm_eV": 3.96, "onset_above_band_gap_eV": 0.19, "onset_of_direct_absorption_at_10_per_μm_eV": 4.13, "direct_absorption_at_589_nm_per_μm": 0, "efficiency_of_an_ideal_solar_cell_0.5_μm_thick_by_direct_absorption_percent": 0.1}, "ground_state": {"method": "r²SCAN", "program": "our DFT code", "energy_above_hull_meV_per_atom": 0, "magnetic_order_without_4f_moments": "none"}, "notes_on_the_results": {"notes": ["Every transition is moved up by 0.61 eV, which makes the least direct gap 3.79 eV, as in HSE06. That is also its band gap, to within 0.02 eV.", "The transition across r²SCAN's least direct gap, at the zone-boundary point k = (1, 0, 0), is forbidden or nearly so: its Kane energy 2|p|²/m is under 0.01 eV. The first transition at that point whose mean Kane energy is 1 eV or more lies 1.06 eV higher.", "The polarisations' onsets lie close together: their spread, from where one reaches 1 per μm to where all do, is 0.06 eV.", "Up to 11 eV, the mean ε₂, smoothed by 0.1 eV, has a peak of 9.3 at 6.9 eV."]}, "run_times": {"this_property": ["Our DFT code, HSE06 single point with band energies (7 atoms, 50 k-points, bands at 8 k-points): 58 s on 16 vCPUs (Intel Xeon).", "Our DFT code, r²SCAN single point with independent-particle optics (7 atoms, 120 k-points, 60-point k-mesh for the optics, 61 bands, k·p interpolation between the k-points): 32 s on 4 vCPUs (Intel Xeon).", "Our DFT code, r²SCAN single point with independent-particle optics (7 atoms, 120 k-points, 1 k-point for the optics, 24 empty bands): 26 s on 4 vCPUs (Intel Xeon).", "Together these used 19 vCPU-minutes."]}}